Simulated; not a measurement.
{"formula": "LuSF", "space_group": "R-3m", "property": "relaxed structure and formation energy", "method": {"name": "r²SCAN", "program": "dft", "known_error": "On oxides and halides in our tests, it missed measured formation enthalpies by 0.07 eV per atom and volumes by 1% on average. Its competing phases and elements may have used any of our builds. Put on one zero, their energies agreed within 0.13 meV per atom in nine of ten, but about one magnetic run in fifty ended in another state."}, "notes": ["The hull is built from a list of measured and predicted phases of these elements, in the same method. Most of those were relaxed by a learned potential and then loosely by DFT, which in a few left the potential's cell as it was.", "A label such as Lu1 counts that element's sites, in the structure's order.", "A real form can lie above another if it is made at high pressure or temperature. DFT can also misrank two forms, as r²SCAN puts rutile above anatase, and hcp Co above bcc.", "The gap in r²SCAN is typically 20 to 30% too narrow, by our tests."], "structure": {"cell": {"a": 3.913, "c": 24.841}, "sites": [["Lu", "3a", 0, 0, 0], ["Lu", "3b", 0, 0, 0.5], ["S", "6c", 0, 0, 0.1088], ["F", "6c", 0, 0, 0.3189]], "relaxed_in": "r²SCAN", "before_relaxation": {"source": "a measured one from the Crystallography Open Database", "space_group": "R-3m", "cell": {"a": 3.975, "c": 24.629}, "sites": [["Lu", "3a", 0, 0, 0], ["Lu", "3b", 0, 0, 0.5], ["S", "6c", 0, 0, 0.1089], ["F", "6c", 0, 0, 0.3327]]}}, "values": {"formation_energy_eV_per_atom": -3.229, "energy_above_hull_meV_per_atom": 22, "cohesive_energy_eV_per_atom": 5.95, "band_gap_eV": 2.72, "gap_is_direct": false, "least_direct_gap_eV": 3.6, "density_g_per_cm3": 6.84, "volume_Å3_per_atom": 18.29, "magnetic_order": "none", "dimensions_of_bonding": 3, "is_polar": false, "nearest_neighbours_Å": {"Lu–F": 2.29, "Lu–S": 2.68}, "neighbours": {"Lu1": "6 F at 2.29 Å and 2 S at 2.70 Å", "Lu2": "6 S at 2.68 Å [LuS₆ octahedron, angles 86 to 94°]", "S": "4 Lu (3 at 2.68 and 1 at 2.70 Å)", "F": "3 Lu at 2.29 Å"}, "shortest_distances_of_other_pairs_Å": {"Lu–Lu": 3.91}, "lowest_mixture_of_other_formulas": [{"formula": "Lu2S3", "space_group": "Fddd", "share_of_atoms": 0.556, "formation_energy_eV_per_atom": -2.325, "structure_is_by_analogy": true}, {"formula": "LuF3", "space_group": "Pnma", "share_of_atoms": 0.444, "formation_energy_eV_per_atom": -4.392, "structure_is_by_analogy": true}], "energy_above_that_mixture_meV_per_atom": 14}, "measured": ["Measured at an unlisted temperature: a = 3.975 Å and c = 24.629 Å (Schleid, Zeitschrift für anorganische und allgemeine Chemie 625, 1700, 1999; COD 1521892). The relaxed volume is 2.3% smaller. In the measured cell, the relaxed fractional coordinates put the farthest atom 0.34 Å from its measured place.", "Measured on LuSF (hexagonal β, P63/mmc): density 6.73 g/cm³ (X-ray density).", "Measured: volume 18.72 Å³/atom (diffraction)."], "notes_on_the_results": {"notes": ["DFT reaches this structure both by itself and after a learned potential has taken the relaxation's first steps. No distortion of lower symmetry was looked for, except any that an order of spins or orbitals brings, so the crystal may be unstable against one.", "Through its 2 S and 6 F, Lu1 shares edges with 6 Lu, and corners with 6 Lu. Through its 6 S, Lu2 shares edges with 6 Lu, and corners with 6 Lu (Lu–S–Lu 122°).", "The formation energy is relative to hcp Lu (ferromagnetic in r²SCAN, unlike the real metal; the moments lower that metal by about 25 meV per Lu atom), orthorhombic S₈ and F₂ molecules.", "The crystal lies 22 meV per atom above another structure of this formula, one from our own calculations in space group Pnma. That structure has a formation energy of −3.252 eV per atom and 18.5 Å³ per atom, and is listed with 12 atoms in its primitive cell. On its own mesh of k-points, that structure's gap is 4.0 eV in r²SCAN.", "The relaxed crystal is itself among the listed phases, one from the Materials Project, and the Materials Project or the COD lists a sample in its space group.", "No moments survive from a start with parallel spins.", "The band gap is indirect, from Γ to the zone-boundary point k = (0, 0.5, 1). The least direct gap lies at the zone-boundary point k = (0, 0.5, 1). Here k is in the reciprocal axes of the conventional cell."]}, "run_times": {"relaxation_and_ground_state": ["r²SCAN single point, 3 runs (6 atoms): from 8 s to 11 s (both of those: 100 k-points, spin-polarised) on 4 vCPUs (AMD EPYC), summing to 28 s.", "r²SCAN relaxation, 2 runs (6 atoms, 6 steps): 9 s (100 k-points) and 9 s (64 k-points) on 4 vCPUs (AMD EPYC).", "r²SCAN single point with band energies, 3 runs (6 atoms, 100 k-points): from 4 s (bands at 26 k-points) to 9 s (bands at 80 k-points) on 4 vCPUs (AMD EPYC), summing to 19 s.", "Together these used 4.3 vCPU-minutes."]}}